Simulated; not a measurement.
{"formula": "Rb3AuTe", "space_group": "P2_1/m", "property": "Bader charges", "method": {"name": "r²SCAN+rVV10, with Bader's analysis of the density", "program": "our DFT code", "known_error": "In our tests on over 100 crystals, our DFT code's and VASP's mean charges of an element differed by 0.01 e in the median, and by about 0.3 e at most, in perchlorates, where our DFT code's match a calculation with all the electrons."}, "notes": ["A Bader charge is not an oxidation state: in a salt it's usually smaller, and in an alloy it also counts how the atoms share the space.", "Our own script averages the atoms' charges, and gives any maximum of the density on a bond between two like atoms of a non-metal or metalloid to those atoms.", "The values leave out spin–orbit coupling.", "The remaining notes are on the crystal's structure and ground state.", "Without spin–orbit coupling, a narrow gap in r²SCAN+rVV10 of a compound of Sb, Te, Hg or Tl can be too wide as well as too narrow."], "structure": {"cell": {"a": 8.997, "b": 5.231, "c": 9.494, "beta": 113.98}, "sites": [["Rb", "2e", 0.0582, 0.25, 0.2127], ["Rb", "2e", 0.3207, 0.25, 0.9223], ["Rb", "2e", 0.6395, 0.25, 0.4166], ["Au", "2e", 0.0492, 0.25, 0.5594], ["Te", "2e", 0.6718, 0.25, 0.8195]], "relaxed_in": "r²SCAN+rVV10", "starting_structure": "a calculated one from the Alexandria database"}, "values": {"mean_charges_e": {"Rb": 0.75, "Au": -0.77, "Te": -1.48}, "mean_basin_volumes_Å3": {"Rb": 32.1, "Au": 40.8, "Te": 66.2}}, "ground_state": {"method": "r²SCAN+rVV10", "program": "our DFT code", "energy_above_hull_meV_per_atom": 17, "magnetic_order": "none"}, "run_times": {"this_property": ["Our DFT code, r²SCAN+rVV10 single point with Bader charges (10 atoms, 96 k-points): 8 s on 16 vCPUs (AMD EPYC)."]}}